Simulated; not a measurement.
{"formula": "Cs4BrCl3", "space_group": "Pm-3m", "property": "refractive index and optical absorption", "method": {"name": "r²SCAN+rVV10 by independent particles, moved to HSE06's gap, without excitons, local fields, phonons or spin–orbit coupling", "program": "dft", "known_error": "In our tests on 54 crystals with direct gaps over 1.2 eV, it missed the refractive index measured below the gap by 3% on average, while Abbe numbers were about a quarter too high, and absorption near the edge was often only half the measured."}, "notes": ["The onsets rest on HSE06's gap, which is too narrow in such halides, and leave out excitons, which lower a real edge and so take back part of that error. In our tests on five, that gap lay from 1.5 eV under the measured edge of absorption to 0.3 above it.", "The remaining notes are on the crystal's structure and ground state.", "The gap of a halide in r²SCAN+rVV10 is typically 25 to 35% too narrow, by our tests."], "caution": "Some of these results are doubtful; see the notes after them.", "values": {"refractive_index_at_long_wavelengths": 1.59, "electronic_permittivity": 2.52, "refractive_index_at_589_nm": 1.61, "abbe_number": 45, "onset_of_direct_absorption_at_1_per_μm_eV": 6.02, "onset_above_band_gap_eV": 0.16, "onset_of_direct_absorption_at_10_per_μm_eV": 6.47, "direct_absorption_at_589_nm_per_μm": 0, "efficiency_of_an_ideal_solar_cell_0.5_μm_thick_by_direct_absorption_percent": 0.0}, "structure": {"cell": {"a": 7.008}, "sites": [["Cs", "1a", 0, 0, 0], ["Cs", "3c", 0, 0.5, 0.5], ["Br", "1b", 0.5, 0.5, 0.5], ["Cl", "3d", 0.5, 0, 0]], "relaxed_in": "r²SCAN+rVV10", "starting_structure": "a calculated one from the Open Quantum Materials Database"}, "ground_state": {"method": "r²SCAN+rVV10", "program": "dft", "energy_above_hull_meV_per_atom": 47, "magnetic_order": "none"}, "notes_on_the_results": {"notes": ["Every transition is moved up by 0.73 eV, which makes the least direct gap 5.87 eV, as in HSE06. That is also its band gap.", "The transition across r²SCAN+rVV10's least direct gap, at Γ, is allowed: its Kane energy 2|p|²/m is 1.56 eV, as a mean over polarisations. That is summed over the 3 transitions within about 0.03 eV of the lowest.", "Up to 13 eV, the mean ε₂, smoothed by 0.1 eV, has peaks of 2.4 at 8.3 eV, 3.5 at 9.7 eV and 2.7 at 10.8 eV.", "Spin–orbit coupling, which is left out, narrows the least direct gap by 0.16 eV, and may move the onsets by as much.", "The remaining notes are on the crystal's structure and ground state.", "The crystal's relaxation began in space group Pm with 8 atoms in the primitive cell, and ended within 0.03 Å of the higher symmetry of space group Pm-3m."]}, "run_times": {"this_property": ["HSE06 single point with band energies (8 atoms, 3×3×3 k-mesh, bands at 7 k-points): 11 s on 16 vCPUs (AMD EPYC).", "r²SCAN+rVV10 single point with independent-particle optics (8 atoms, 48 k-points, 90 bands, k·p interpolation between the k-points): 77 s on 4 vCPUs (Intel Xeon).", "r²SCAN+rVV10 single point with independent-particle optics (8 atoms, 48 k-points, 1 k-point for the optics, 30 empty bands): 47 s on 4 vCPUs (Intel Xeon).", "Together these used 11 vCPU-minutes."]}}